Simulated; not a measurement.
{"formula": "Na2UTaO6", "space_group": "P4mm", "property": "band gap", "method": {"name": "HSE06, without phonons or spin–orbit coupling", "program": "dft", "known_error": "We have no test on such magnets, and in our tests on four magnetic dioxides of actinides HSE06 missed the measured gap by 0.3 eV on average."}, "notes": ["Whether the gap is direct is judged in the zone of the magnetic cell, which is twice as large as the crystal's primitive cell and folds its bands.", "Spin–orbit coupling, which is left out, splits a partly filled f shell, and may change this gap markedly.", "The remaining notes are on the crystal's structure and ground state.", "The ground state's moments on uranium are the spins alone, without the orbital moments that spin–orbit coupling brings. The real moments on uranium, and their order, may be quite different, or they may vanish.", "r²SCAN+U can choose the wrong magnetic order, or give one to a crystal that really has none."], "structure": {"cell": {"a": 5.779, "c": 4.227}, "sites": [["Na", "2c", 0.5, 0, 0], ["U", "1a", 0, 0, 0.3971], ["Ta", "1b", 0.5, 0.5, 0.4416], ["O", "1a", 0, 0, 0.8937], ["O", "1b", 0.5, 0.5, 0.8748], ["O", "4d", 0.2615, 0.2615, 0.3645]], "relaxed_in": "r²SCAN+U (U = 1 eV on uranium)", "starting_structure": "a calculated one from the Alexandria database"}, "values": {"band_gap_eV": 3.8, "gap_type": "direct", "least_direct_gap_eV": 3.8, "band_gap_with_spin_orbit_eV": null, "sizes_of_the_largest_moments_within_atomic_spheres_μB": {"U": 0.87}}, "ground_state": {"method": "r²SCAN+U", "program": "dft", "energy_above_hull_meV_per_atom": 69, "band_gap_eV": 2.57, "band_gap_with_spin_orbit_eV": 2.24, "magnetic_order": "antiferromagnetic"}, "notes_on_the_results": {"notes": ["HSE06 with spin–orbit coupling isn't set up here for magnets. The change that the coupling makes in r²SCAN+U would leave a gap of 3.46 eV, but what it does to this partly filled shell there needn't hold in HSE06."]}, "run_times": {"this_property": ["HSE06 single point with band energies, 2 runs (20 atoms, 36 k-points, bands at 4 k-points, spin-polarised): 5.7 to 11 min each on 16 vCPUs (Intel Xeon).", "PBEsol+U single point, 2 runs (20 atoms, 8 k-points, spin-polarised): 12 to 13 s each on 4 vCPUs (Intel Xeon).", "PBEsol+U search for the lowest filling of the orbitals (20 atoms, 8 k-points, spin-polarised, light settings): 38 s on 4 vCPUs (Intel Xeon).", "Together these used 4.4 vCPU-hours."]}}